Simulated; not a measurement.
{"formula": "LuAlB4", "space_group": "Cmmm", "property": "relaxed structure and formation energy", "method": {"name": "r²SCAN", "program": "dft", "known_error": "On alloys and other crystals with few anions or none in our tests, it missed measured formation enthalpies by 0.05 eV per atom and volumes by 1.5% on average. Its competing phases and elements may have used one too. Put on one zero, their energies agreed within 0.13 meV per atom in nine of ten, but about one magnetic run in fifty ended in another state."}, "notes": ["A learned potential took the relaxation's first steps, and DFT finished it. No distortion of lower symmetry was looked for, except any that an order of spins or orbitals brings, so the crystal may be unstable against one.", "The hull is built from a list of measured and predicted phases of these elements, in the same method. Most of those were relaxed by a learned potential and then loosely by DFT, which in a few left the potential's cell as it was.", "The states at the Fermi level are averaged over about 0.1 eV.", "A label such as B1 counts that element's sites, in the structure's order.", "The formation energy is relative to hcp Lu (ferromagnetic in r²SCAN, unlike the real metal; the moments lower it by about 25 meV per atom), fcc Al and α-rhombohedral B."], "structure": {"cell": {"a": 7.262, "b": 9.248, "c": 3.49}, "sites": [["Lu", "4i", 0, 0.1998, 0], ["Al", "4g", 0.3198, 0, 0], ["B", "4h", 0.1209, 0, 0.5], ["B", "4j", 0, 0.4071, 0.5], ["B", "8q", 0.223, 0.3401, 0.5]], "relaxed_in": "r²SCAN", "before_relaxation": {"source": "a measured one from the Crystallography Open Database", "space_group": "Cmmm", "cell": {"a": 7.289, "b": 9.286, "c": 3.504}, "sites": [["Lu", "4i", 0, 0.1996, 0], ["Al", "4g", 0.3198, 0, 0], ["B", "4h", 0.12, 0, 0.5], ["B", "4j", 0, 0.4094, 0.5], ["B", "8q", 0.2225, 0.3403, 0.5]]}}, "values": {"formation_energy_eV_per_atom": -0.536, "energy_above_hull_meV_per_atom": 0, "cohesive_energy_eV_per_atom": 5.98, "band_gap_eV": 0.0, "states_at_fermi_level_per_eV_per_atom": 0.11, "unenhanced_sommerfeld_coefficient_mJ_per_K2_per_mol_of_atoms": 0.26, "density_g_per_cm3": 6.95, "volume_Å3_per_atom": 9.77, "magnetic_order": "none", "dimensions_of_bonding": 3, "is_polar": false, "nearest_neighbours_Å": {"B–B": 1.71, "Al–B": 2.27, "Lu–B": 2.59}, "neighbours": {"Lu": "14 B (2 at 2.59, 8 at 2.69 and 4 at 2.71 Å), 4 Al (2 at 2.97 and 2 at 3.07 Å) and 2 Lu at 3.49 Å", "Al": "10 B (2 at 2.27, 4 at 2.31 and 4 at 2.34 Å), 1 Al at 2.62 Å and 4 Lu (2 at 2.97 and 2 at 3.07 Å)", "B1": "3 B (1 at 1.76 and 2 at 1.86 Å), 2 Al at 2.27 Å and 4 Lu at 2.69 Å", "B2": "3 B (1 at 1.72 and 2 at 1.73 Å), 4 Al at 2.34 Å and 2 Lu at 2.59 Å", "B3": "3 B (1 at 1.71, 1 at 1.73 and 1 at 1.86 Å), 2 Al at 2.31 Å and 4 Lu (2 at 2.69 and 2 at 2.71 Å)"}, "lowest_mixture_of_other_formulas": [{"formula": "LuB4", "space_group": "P4/mbm", "share_of_atoms": 0.833, "formation_energy_eV_per_atom": -0.597, "structure_is_from": "the Materials Project"}, {"formula": "Al", "share_of_atoms": 0.167}], "energy_above_that_mixture_meV_per_atom": -39}, "measured": ["Measured at 298 K: a = 7.289 Å, b = 9.286 Å and c = 3.504 Å (Macaluso et al., Chemistry of Materials, 2007; COD 4002010). The relaxed volume is 1.2% smaller. In the measured cell, the relaxed fractional coordinates put every atom within 0.03 Å of its measured place.", "Measured: volume 9.88 Å³/atom (298 K, diffraction)."], "notes_on_the_results": {"notes": ["Another structure of this formula, a measured one (COD 4002011) in space group Pbam, lies 3 meV per atom below the crystal, which counts as a tie, and has nearly the same volume.", "The relaxed crystal is itself among the listed phases, one from the Materials Project, and the Materials Project or the COD lists a sample in its space group.", "No moments survive from a start with parallel spins.", "Its electrons could fill whole bands, but these overlap the next by at least 1.64 eV."]}, "run_times": {"relaxation_and_ground_state": ["r²SCAN single point, 4 runs (12 atoms): from 7 s (250 k-points, light settings) to 16 s (784 k-points) on 4 vCPUs (AMD EPYC), summing to 45 s.", "r²SCAN relaxation (12 atoms, 336 k-points, 7 steps): 10 s on 16 vCPUs (AMD EPYC).", "r²SCAN single point with band energies (12 atoms, 384 k-points, bands at 322 k-points): 13 s on 16 vCPUs (AMD EPYC).", "Together these used 9.1 vCPU-minutes."]}}